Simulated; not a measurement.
{"formula": "Sr2PuO5", "space_group": "C2/c", "property": "magnetic ground state among collinear orders", "method": {"name": "r²SCAN+U (U = 1 eV on Pu)", "program": "dft", "known_error": "Our tests don't give its error for the magnetic order of a compound of Np or Pu, and it can choose the wrong order, or give one to a crystal that really has none."}, "notes": ["The moments are spins alone, and a site's is that within a sphere whose radius is about 0.4 of its atom's shortest bond.", "A label such as O1 counts that element's sites, in the structure's order.", "The values with spin–orbit coupling rest on a further run, with no atom moved and the spins started along c. All the others leave it out. A small change in an actinide's spin doesn't show that the coupling matters little.", "The moments on plutonium are the spins alone, without the orbital moment, which opposes the spin and is usually as large or larger. The real moments on plutonium, and their order, may be quite different, or they may vanish.", "With spin–orbit coupling a gap in r²SCAN+U is usually too narrow, so it needn't be nearer the real one than the gap without."], "caution": "Some of these results are doubtful; see the notes after them.", "values": {"magnetic_order": "antiferromagnetic", "kind_of_order_is_decided_in_this_method": true, "net_moment_μB_per_formula_unit": 0.0, "site_moments_μB": {"Pu": [2.0, -2.0], "O1": [0.04, -0.04], "O2": [0.12, -0.12], "O3": [0.08, -0.08]}, "with_spin_orbit": {"sizes_of_spin_moments_μB": {"Pu": 1.8}}, "without_it_on_the_same_k_points": {"sizes_of_spin_moments_μB": {"Pu": 2.0}}, "list_of_orders": [{"order": "the ground state's order (spins opposed in none of the Pu–Pu pairs at 4.09 Å, all at 5.67 Å and half at 6.51 Å)", "energy_meV_per_magnetic_atom": -0.9}, {"order": "spins opposed in none of the Pu–Pu pairs at 4.09 Å, none at 5.67 Å and all at 6.51 Å", "energy_meV_per_magnetic_atom": -0.6}, {"order": "parallel spins", "energy_meV_per_magnetic_atom": 0}, {"order": "spins opposed in half of the Pu–Pu pairs at 4.09 Å, all at 5.67 Å and half at 6.51 Å", "energy_meV_per_magnetic_atom": 3.8}, {"order": "spins opposed in all of the Pu–Pu pairs at 4.09 Å, all at 5.67 Å and half at 6.51 Å", "energy_meV_per_magnetic_atom": 7.9}]}, "structure": {"cell": {"a": 11.717, "b": 5.67, "c": 8.172, "beta": 109.42}, "sites": [["Sr", "8f", 0.1687, 0.4605, 0.3333], ["Pu", "4a", 0, 0, 0], ["O", "4e", 0, 0.1487, 0.25], ["O", "8f", 0.1316, 0.2202, 0.0257], ["O", "8f", 0.1366, 0.2464, 0.6016]], "relaxed_in": "r²SCAN+U (U = 1 eV on Pu)", "starting_structure": "a calculated one from the Alexandria database"}, "ground_state": {"method": "r²SCAN+U", "program": "dft", "energy_above_hull_meV_per_atom": 0}, "notes_on_the_results": {"notes": ["By their coarse meshes of k-points, the list's energies can be several meV off.", "Spins are parallel out to 4.09 Å, and opposed in all of the Pu–Pu pairs at 5.67 Å and in half at 6.51 Å. The spins form alternating (110) layers, 5.0 Å apart.", "This is the lowest state found from ten collinear starts. The list's distances and energies, per Pu, are from rougher runs with fewer k-points, on the structure relaxed from parallel spins. With the full k-points, and relaxed only where that promised a gain, this state lies 0.9 meV per Pu below parallel spins. Relaxing this order promised next to no gain, so its structure is the one to which the parallel start relaxed. The list leaves out further states, from +4.1 up.", "The electrons with a U may settle in several states, and this is the lowest that a search found in this cell.", "The ground state's band edges weren't searched for again with spin–orbit coupling, so its gap with that may be too wide."]}}